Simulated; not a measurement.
{"formula": "Bi2ZnTiO6", "space_group": "Cm", "property": "Seebeck coefficient against doping and temperature", "of": {"carriers": "holes"}, "method": {"name": "Boltzmann equation at a constant relaxation time, on HSE06's bands with spin–orbit coupling, as our own script fitted them to its levels and r²SCAN's", "program": "Our DFT code and BoltzTraP2 26.3.1", "known_error": "In our only tests with gaps over 1 eV in r²SCAN, on three oxides and TiCoSb, whose gaps reach 2.2 eV, it fell short of all 14 measured coefficients, typically by a third. Our checks add no k-points between the lines that a note describes, so a value can occasionally be off by several times what they show, above all where many bands cross near an edge, as in a supercell."}, "notes": ["Each mass is that of one parabolic band with as many holes and the same conductivity or Seebeck coefficient.", "While one sign of carrier conducts, the coefficient depends on how the relaxation time changes with energy, and not on its length. The second set of values has scattering in proportion to the density of states, which in doped crystals missed measurements by more, nearly always falling short, and sometimes had the wrong sign.", "The highest power factor is sought among the dopings of 10¹⁷ to 10²¹ per cm³ that give the coefficient the carriers' own sign, and leave the Fermi level within 0.5 eV of the gap.", "Doping only moves the Fermi level in the static crystal's bands, which is crude at 10²¹ per cm³. Phonon drag and polarons are left out, and whether the crystal can be so doped or so heated isn't calculated.", "The remaining notes are on the crystal's structure and ground state.", "The gap in r²SCAN+rVV10 is typically 20 to 30% too narrow, by our tests.", "With spin–orbit coupling a gap in r²SCAN+rVV10 is usually too narrow, so it needn't be nearer the real one than the gap without."], "caution": "Some of these results are doubtful; see the notes after them.", "structure": {"cell": {"a": 5.399, "b": 5.348, "c": 9.383, "beta": 90.9}, "sites": [["Bi", "2a", 0, 0, 0], ["Bi", "2a", 0.0687, 0, 0.534], ["Zn", "2a", 0.4973, 0, 0.7973], ["Ti", "2a", 0.4981, 0, 0.3105], ["O", "2a", 0.4569, 0, 0.5896], ["O", "2a", 0.4983, 0, 0.1291], ["O", "4b", 0.229, 0.2408, 0.3674], ["O", "4b", 0.2452, 0.2496, 0.8741]], "relaxed_in": "r²SCAN+rVV10", "starting_structure": "a calculated one from the Materials Project"}, "values": {"net_doping_per_cm3": [1e+18, 1e+19, 1e+20, 1e+21], "seebeck_coefficient_microvolt_per_K": {"300 K": [552, 353, 157, 25], "600 K": [613, 415, 218, 51], "900 K": [651, 452, 255, 79]}, "seebeck_coefficient_with_scattering_by_density_of_states_microvolt_per_K": {"300 K": [546, 348, 151, 17], "600 K": [604, 405, 207, 35], "900 K": [636, 438, 239, 52]}, "seebeck_coefficient_by_axis_microvolt_per_K": {"best conducting": {"300 K": [552, 354, 158, 26], "600 K": [614, 416, 218, 51], "900 K": [652, 453, 256, 79]}, "second": {"300 K": [551, 353, 157, 24], "600 K": [612, 414, 217, 51], "900 K": [650, 452, 254, 79]}, "third": {"300 K": [null, null, null, null], "600 K": [null, null, null, null], "900 K": [null, null, null, null]}}, "conductivity_over_relaxation_time_1e18_per_ohm_m_s": {"300 K": [0.025, 0.25, 2.4, 20], "600 K": [0.024, 0.24, 2.3, 20], "900 K": [0.022, 0.22, 2.2, 19]}, "conductivity_over_relaxation_time_by_axis_1e18_per_ohm_m_s": {"best conducting": {"300 K": [0.039, 0.39, 3.8, 32], "600 K": [0.037, 0.37, 3.7, 31], "900 K": [0.035, 0.35, 3.5, 30]}, "second": {"300 K": [0.036, 0.36, 3.5, 28], "600 K": [0.033, 0.33, 3.3, 27], "900 K": [0.032, 0.32, 3.1, 27]}, "third": {"300 K": [null, null, null, null], "600 K": [null, null, null, null], "900 K": [null, null, null, null]}}, "fermi_level_below_the_valence_band_top_eV": {"300 K": [-0.11, -0.05, 0.02, 0.27], "600 K": [-0.27, -0.15, -0.01, 0.26], "900 K": [-0.43, -0.25, -0.06, 0.25]}, "conductivity_mass_in_electron_masses": {"300 K": [1.1, 1.1, 1.2, 1.4], "600 K": [1.2, 1.2, 1.2, 1.4], "900 K": [1.3, 1.3, 1.3, 1.5]}, "seebeck_mass_in_electron_masses": {"300 K": [1.6, 1.6, 1.4, 0.84], "600 K": [1.3, 1.3, 1.2, 0.86], "900 K": [1.1, 1.1, 1.1, 0.91]}, "highest_power_factor_over_relaxation_time_1e10_W_per_m_K2_s": {"300 K": 6.1, "600 K": 12, "900 K": 17}, "doping_at_that_power_factor_per_cm3": {"300 K": 9e+19, "600 K": 2e+20, "900 K": 3e+20}, "seebeck_coefficient_at_that_power_factor_microvolt_per_K": {"300 K": 170, "600 K": 170, "900 K": 168}, "gap_of_these_bands_eV": 2.41}, "ground_state": {"method": "r²SCAN+rVV10", "program": "our DFT code", "energy_above_hull_meV_per_atom": 41, "magnetic_order": "none"}, "notes_on_the_results": {"notes": ["The bands are r²SCAN's, corrected by a fit to HSE06's own levels at 54 k-points. Near the edges the fit misses a point that is left out of it by about 7 meV, on average.", "The bands have a gap of 2.41 eV, against a gap of 1.39 eV in r²SCAN with spin–orbit coupling.", "Within 0.3 eV of their top, the valence bands have maxima at the zone-boundary point k = (1, 0, 0) (one valley). Here k is in the reciprocal axes of the conventional cell. Valleys with a barrier of under 15 meV between them count as one. Where two bands cross, the interpolation can make the crossing look like a valley.", "The sums count the calculated bands' states within 1.2 eV of the band edges, with BoltzTraP2's limit on the Fermi function's argument (fd._FD_XMAX) set to 60. For the second set, our script finds the mean squared velocity at each energy in bins of 0.005 meV, on up to eight randomly shifted k-meshes.", "BoltzTraP2 interpolated the bands from 1,441 k-points that symmetry leaves distinct, and misses further points near the edges by about 1 meV. The crystal's lattice planes lie up to 9.4 Å apart, so each k-point near a band edge was put on a line of 16 across the zone, at right angles to those planes. As a check, the sums were repeated with lines of half as many, and with a Fourier series that is smoother from one line to the next, each time with other random shifts. That changes the given tables of Seebeck coefficients and conductivities by 5% or less, with a coefficient's size taken as at least 86 μV/K and at most 500. Any that it changes by over 5%, or doesn't give, is null, as is an axis's coefficient wherever its conductivity is. So is any mass or power factor that rests on one, or itself changes by over 10%, or whose best doping isn't settled. The values along an axis are null wherever it conducts under 2% as well as the best, since the fit's errors of a few meV can exceed the bands' own dispersion along it.", "The values without an axis are for grains of all orientations side by side. In so low a symmetry the axes are the conductivity's principal ones, which are found anew at each doping and temperature. It can conduct under 5% as well along the third as it does at best, so the coefficient there is of little use.", "The remaining notes are on the crystal's structure and ground state.", "Only estimates put some other structures of this formula higher, so one may still be lower. They rest partly on a stored DFT result in VASP's r²SCAN+rVV10, shifted by a fit to the scale of our DFT code's r²SCAN+rVV10, and partly on structures that a learned potential relaxed, and DFT didn't."]}, "run_times": {"this_property": ["Our DFT code, r²SCAN single point, 2 runs (10 atoms): 10 s (72 k-points) and 24 s (288 k-points) on 4 vCPUs (Intel Xeon).", "Our DFT code, r²SCAN single point with band energies, 2 runs (10 atoms, 72 k-points): 15 s (bands at 11 k-points) and 29 s (bands at 133 k-points) on 4 vCPUs (Intel Xeon).", "Our DFT code, r²SCAN+SOC single point with band energies, 7 runs (10 atoms, 72 k-points): from 13 s (bands at 5 k-points) to 51 s (bands at 139 k-points) on 16 vCPUs, summing to 3.0 min.", "Gaussian-process model of a hybrid's correction to the bands, 3 runs: 1 s each on 4 vCPUs (AMD EPYC), summing to 3 s.", "Our DFT code, HSE06+SOC single point with band energies, 2 runs (10 atoms, 30 k-points, light settings): 62 s (bands at 23 k-points) and 87 s (bands at 19 k-points) on 16 vCPUs (AMD EPYC).", "Our DFT code, r²SCAN+SOC single point with band energies, 8 runs (10 atoms, 72 k-points, bands at 144 k-points): 32 to 43 s each on 16 vCPUs (Intel Xeon), summing to 5.3 min.", "BoltzTraP2, band interpolation and Boltzmann transport, 3 runs (10 atoms, 10 bands): from 27 s (733 irreducible k-points) to 45 s (1,441 irreducible k-points) on 4 vCPUs (AMD EPYC), summing to 1.9 min.", "BoltzTraP2, band interpolation and search for valleys (10 atoms, 10 bands, 295 irreducible k-points): 6 s on 4 vCPUs (AMD EPYC).", "Together these used 3.1 vCPU-hours."]}}